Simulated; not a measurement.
{"formula": "Y2FeCoAl4", "space_group": "Amm2", "property": "magnetic ground state among collinear orders", "method": {"name": "r²SCAN", "program": "dft", "known_error": "On metals of V to Ni other than oxides and halides in our tests, it told rightly whether a magnet has a net moment or is an antiferromagnet in 82 of 96, made strong magnets' net moments 14% too large on average, and gave moments to 13 of 22 that have no magnetic order. Its competing phases and elements may have used any of our builds. Put on one zero, their energies agreed within 0.13 meV per atom in nine of ten, but about one magnetic run in fifty ended in another state."}, "notes": ["The moments are spins alone, and a site's is that within a sphere whose radius is about 0.4 of its atom's shortest bond.", "A label such as Y1 counts that element's sites, in the structure's order.", "r²SCAN puts the magnetic metals Cr, Fe and Co too low in energy beside many of their compounds, so one that has been made can seem unstable, most of all where that element is among its competing phases.", "Plain r²SCAN's moments in the antiferromagnetic metals that we tested were about right where the measured ones are large, but 1 to 2 μB too high where those are about 2 μB or less. Plain r²SCAN also gives moments, small or large, to many metals that have no magnetic order."], "caution": "Some of these results are doubtful; see the notes after them.", "values": {"magnetic_order": "antiferromagnetic", "kind_of_order_is_decided_in_this_method": true, "net_moment_μB_per_formula_unit": 0.0, "site_moments_μB": {"Y1": [0.06, -0.06], "Fe": [2.21, -2.21]}, "list_of_orders": [{"order": "the ground state's order (spins opposed in none of the Fe–Fe pairs at 3.99 Å, none at 5.50 Å and all at 7.08 Å)", "energy_meV_per_magnetic_atom": -14.1}, {"order": "spins opposed in none of the Fe–Fe pairs at 3.99 Å, all at 5.50 Å and none at 7.08 Å", "energy_meV_per_magnetic_atom": -0.7}, {"order": "parallel spins", "energy_meV_per_magnetic_atom": 0}, {"order": "spins opposed in all of the Fe–Fe pairs at 3.99 Å, half at 5.50 Å and all at 7.08 Å", "energy_meV_per_magnetic_atom": 4.7}]}, "structure": {"cell": {"a": 6.998, "b": 4.018, "c": 10.277}, "sites": [["Y", "2a", 0, 0, 0], ["Y", "2b", 0.5, 0, 0.1238], ["Fe", "2a", 0, 0, 0.2767], ["Co", "2b", 0.5, 0, 0.8497], ["Al", "4c", 0.2005, 0, 0.7235], ["Al", "4c", 0.3114, 0, 0.4047]], "relaxed_in": "r²SCAN", "starting_structure": "a calculated one from the Open Quantum Materials Database"}, "ground_state": {"method": "r²SCAN", "program": "dft", "energy_above_hull_meV_per_atom": 86}, "notes_on_the_results": {"notes": ["By their coarse meshes of k-points, the list's energies can be several meV off.", "Spins are parallel out to 5.52 Å, and opposed in all of the Fe–Fe pairs at 7.00 Å and in none at 7.92 Å. The spins form alternating (100) layers, 7.0 Å apart.", "This is the lowest state found from 11 collinear starts. The list's distances and energies, per Fe, are from rougher runs with fewer k-points, on the structure relaxed from parallel spins. With the two compared states relaxed and with the full k-points, this state lies 39 meV per Fe below parallel spins. The list leaves out further states, from +19.9 up.", "This order ends lower than in the list, after a relaxation that strains the crystal by up to 1.2% and shifts atoms by up to 0.05 Å."]}}